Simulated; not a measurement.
{"fragment": "Ir(hfac)(CO)2", "formula": "IrC7HO4F6", "covered_by": "Al*, 8 in the cell, or 4.4 a nm²", "abbreviations": {"hfac": "hexafluoroacetylacetonate, C5HO2F6"}, "face": "Ir(211)", "about": "Part of a network of reactions for the thermal atomic layer deposition of Ir on itself. The slab was cut from the crystal at rev-vdW-DF2's lattice (a = 3.859 Å), and is 8.5 Å thick, with its lowest 50% of atoms held. It has (111) terraces three atoms wide, between (100) steps. In rev-vdW-DF2's tests of this slab with Cl, CO and an adatom, a finer k-mesh than the energies' moved an energy of adsorption by up to 0.008 eV (0.4%), a wider cell (where the site was the same) by 0.009 eV (0.5%), and more held layers by 0.02 eV (1.2%), where the percentages are of those energies' mean size.", "method": "Plane-wave PAW DFT in our DFT code. rev-vdW-DF2 made the structures and vibrations, from starts that learned potentials proposed, and r²SCAN+rVV10, optB88-vdW and RPBE are single points on those structures. optB88-vdW is close kin to rev-vdW-DF2, so their agreement shows little. RPBE has no dispersion, so it binds large fragments too weakly, to the slab and to each other. A star marks what is adsorbed. Energies are electronic, with no zero-point energy unless they say so. PET-MAD ran with D3 dispersion. The slab is Ir120, with its lowest 60 atoms held, in a cell of 1.82 nm² by 27.5 Å, with a dipole correction. Its k-mesh is 2×2 shifted for structures and 2×2 shifted for energies, which are extrapolated from a Gaussian smearing of 0.2 eV. Each energy had a search for lower electronic states. rev-vdW-DF2's also tested for a magnet, and the other methods have spin only where it found one. In a bond or a structure the slab's atoms are marked (s) and the layer's (l), and z is from the slab's highest atom under the layer alone. Atoms count as bonded within 1.22 times the sum of their covalent radii plus 0.1 Å, and hollows of different stacking aren't told apart. Wavenumbers are with the slab held still, so by the reduced mass the stretch of a bond to one of its atoms is too low, by up to about half where that atom is much the lighter. The layer is held still too, so the stretch of a heavy atom's bond to one of its light atoms can be several times too low. The layer serves as the surface. Its atoms stay near their places in the lowest arrangement found in which all touch the slab, and none of the slab's moves by over about 1.8 Å. Each energy is taken against that layer alone. Whatever the equation names is added to the whole layer. Whether such a layer would form, or last at a process's temperature, isn't tested here.", "the_layer_alone_in_rev-vdW-DF2": {"copies_by_their_bonds": {"Al to 5 Ir": 8}, "contacts_of_bonding_length_between_copies": {"Al–Al": 6}}, "known_errors": ["Against 9 binding energies of H, O and small molecules on Ru, Rh and Ir, derived from measurements, the mean absolute error was 0.33 eV (29% of the mean size) in rev-vdW-DF2, 0.49 (43%) in r²SCAN+rVV10, 0.33 (29%) in optB88-vdW and 0.29 (25%) in RPBE. In rev-vdW-DF2, all of them were too strong. RPBE's error is mostly that of NH₃ and two alkanes, which it binds too weakly or not at all. In rev-vdW-DF2, 7 differences between them of over 0.2 eV (0.61 on average) were 25% off, and 100% had the right sign. So rev-vdW-DF2 missed our pass mark (0.2 eV and 25%, with differences under 50% off and 85% right in sign). Trends between faces are barely tested. No measured case had a halogen, a precursor or a large ligand, or was on Mo or a compound.", "In all 26 whole reactions that were checked against tabulated enthalpies (of metal halides, carbonyls and RuO₄), all four methods put the way from the gaseous precursor to the film too far uphill, by a mean 1.6 to 1.9 eV a molecule (47% to 57% of the mean size). Their spread doesn't show this error, and how it's shared among the steps is unknown.", "That check is of clean faces. Among spectators only two values were checked, water's binding among O on Ru and CO's barrier to burning among O on Rh (with 0.44 of a layer, against the measured 0.5), and the mean absolute error was 0.18 eV (20% of the mean size) in rev-vdW-DF2, 0.33 (37%) in r²SCAN+rVV10, 0.18 (21%) in optB88-vdW and 0.27 (30%) in RPBE. These are too few for a pass.", "A lower arrangement may exist. A fragment that is no step's reactant has seldom had such a start.", "Of 161 random states and tops on covered faces, a search twice as long from another seed found one lower by over 0.1 eV for 29 (18%), by 1.12 eV at most, and only a higher one for 25. It found one for 1 of the 2 that had none.", "In 14 random cases with no spin in the narrower cells, VASP's r²SCAN+rVV10 gave the saddles' heights over their two ends within 0.008 eV of this program's on average (1.0% of their mean size), and 0.04 eV at worst."], "search": "The learned potential PET-MAD relaxed 112 starts, and then 96 changes to the lowest. The starts brought the free molecule down onto the layer, and as that could bond its centre to the surface, 72 more were docked. Another learned potential relaxed the lowest again, with more starts. DFT relaxed 2 of the proposed structures.", "reaction": "Ir(hfac)(CO)2(g) → Ir(hfac)(CO)2*", "its_energy_eV": {"covered": {"rev-vdW-DF2": -5.51, "r²SCAN+rVV10": -6.29, "optB88-vdW": -5.66, "RPBE": -3.14, "range": "3.15 eV, 61% of their mean size (0.78 eV without RPBE)", "signs": "agree"}}, "in_rev-vdW-DF2": {"bonded": "Ir to 3 Ir; C to 1 Ir; O to 2 Al (×2)", "bonds_to_the_slab_Å": {"Ir1–Ir(s)": [2.64, 2.7, 2.83], "C4–Ir(s)": [1.98], "O6–Al(l)": [1.89, 1.93], "O11–Al(l)": [1.87, 1.89]}, "own_bonds_Å": {"Ir1–C2": 1.85, "C2–O3": 1.16, "Ir1–C4": 2.09, "C4–O5": 1.18, "O6–C7": 1.37, "C7–C8": 1.34, "Ir1–C10": 2.14, "C8–C10": 1.49, "C10–O11": 1.44, "C10–C12": 1.55, "C12–F13": 1.35, "C12–F14": 1.37, "C12–F15": 1.35, "C7–C16": 1.51, "C16–F17": 1.37, "C16–F18": 1.36, "C16–F19": 1.35}, "bader_charge_e": -2.21, "bader_charges_e": {"Ir1": 0.37, "C2": 0.95, "O3": -1.11, "C4": 0.82, "O5": -1.08, "O6": -1.43, "C7": 0.52, "C8": 0.01, "C10": 0.35, "O11": -1.41, "C12": 1.74, "F13": -0.62, "F14": -0.64, "F15": -0.63, "C16": 1.74, "F17": -0.63, "F18": -0.63, "F19": -0.62}, "work_function_eV": {"the_layer_alone": 4.86, "with_it": 5.25}, "wavenumbers_cm-1": "16 39 49 51 65 70 73 78 86 89 93 117 144 153 194 225 230 244 272 296 334 364 392 402 418 433 441 475 487 490 502 513 522 542 575 604 637 639 692 745 798 845 857 945 1010 1048 1062 1110 1118 1141 1173 1249 1318 1641 1795 1978 3104", "structure_Å": "Ir1 0.00 0.00 1.88; C2 1.14 -0.20 3.32; O3 1.95 -0.33 4.14; C4 0.23 2.07 1.98; O5 -0.12 2.77 2.87; O6 -1.85 -4.12 1.94; C7 -1.07 -3.73 3.00; C8 -0.90 -2.46 3.41; H9 -0.26 -2.33 4.29; C10 -1.48 -1.21 2.85; O11 -2.57 -1.47 1.95; C12 -2.13 -0.38 3.98; F13 -3.12 -1.07 4.59; F14 -2.71 0.75 3.45; F15 -1.26 0.00 4.93; C16 -0.34 -4.88 3.66; F17 -1.10 -6.01 3.61; F18 0.83 -5.17 3.05; F19 -0.07 -4.63 4.96; Ir(s) -0.86 0.21 -0.67; Ir(s) 1.09 2.00 0.21; Ir(s) 1.72 -0.73 0.02; Al(l) -2.05 -5.58 0.69; Al(l) -2.75 -2.92 0.79; Al(l) -3.18 -0.20 0.69"}, "notes": ["So that value says nothing of the layer's effect, and isn't given."], "doubts": ["Some of these results are doubtful; see the notes after them."], "notes_on_the_results": {"doubts": ["On PET-MAD 44 of 112 starts of Ir(hfac)(CO)2* broke up, so it may split as it lands. Its state is only the lowest that stayed whole."]}, "run_times": ["a search for a fragment's layers with the learned potential PET-MAD (160 atoms): 3,839 s on 16 vCPUs (AMD EPYC).", "anneals by molecular dynamics, and relaxations with a learned potential, and not DFT (128 atoms): 118 s on one shared H100.", "relaxations with a learned potential, and not DFT, 2 runs (128 to 147 atoms): 1 to 52 s each on one shared H100.", "rev-vdW-DF2 relaxation of a slab in our DFT code, 6 runs (128 to 147 atoms): 188 to 1,267 s each on 16 vCPUs (AMD EPYC, Intel Xeon).", "rev-vdW-DF2 single point on a slab in our DFT code, with a search for lower electronic states, 4 runs (128 to 147 atoms): 131 to 602 s each on 16 vCPUs (AMD EPYC, Intel Xeon).", "a search for a fragment's poses with the learned potential PET-MAD (147 atoms): 3,809 s on 16 vCPUs (Intel Xeon).", "r²SCAN+rVV10 single point on a slab in our DFT code, with a search for lower electronic states, 2 runs (128 to 147 atoms): 359 to 665 s each on 16 vCPUs (Intel Xeon).", "optB88-vdW single point on a slab in our DFT code, with a search for lower electronic states, 2 runs (128 to 147 atoms): 69 to 130 s each on 16 vCPUs (AMD EPYC).", "RPBE single point on a slab in our DFT code, with a search for lower electronic states, 2 runs (128 to 147 atoms): 69 to 97 s each on 16 vCPUs (AMD EPYC).", "rev-vdW-DF2 force constants of an adsorbate by finite differences in our DFT code, 4 runs (147 atoms): 910 to 1,722 s each on 16 vCPUs (AMD EPYC)."]}